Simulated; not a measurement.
{"formula": "AgVAsO6", "space_group": "C2/c", "property": "altermagnetism and spin splitting", "method": {"name": "r²SCAN", "program": "dft", "known_error": "Its classing of a given order agreed with a second analysis for all 137 antiferromagnets in our tests, so it is as sure as the calculated order and structure."}, "notes": ["These values belong to the calculated collinear order, which may well not be the real one, and another order would have others.", "In the calculated order, spins are opposed in all of the Ag–Ag pairs at 4.77 Å and in none at 4.80 Å. The real crystal's pattern can be another.", "The remaining notes are on the crystal's structure and ground state.", "r²SCAN can choose the wrong magnetic order, or give one to a crystal that really has none."], "caution": "The crystal's structure or ground state is in some doubt; see the notes after the results.", "values": {"is_altermagnet": false, "largest_spin_moment_within_a_sphere_μB": 0.43, "best_other_order_less_best_altermagnet_meV_per_magnetic_atom": -10}, "structure": {"cell": {"a": 4.804, "b": 8.804, "c": 9.534, "beta": 92.13}, "sites": [["Ag", "4a", 0, 0, 0], ["V", "4e", 0, 0.3034, 0.25], ["As", "4e", 0, 0.631, 0.25], ["O", "8f", 0.1431, 0.4723, 0.3527], ["O", "8f", 0.1983, 0.2308, 0.8535], ["O", "8f", 0.1999, 0.156, 0.3621]], "relaxed_in": "r²SCAN", "starting_structure": "a calculated one from the Alexandria database"}, "ground_state": {"method": "r²SCAN", "program": "dft", "energy_above_hull_meV_per_atom": 73, "magnetic_order": "antiferromagnetic", "kind_of_order_is_decided_in_this_method": false}, "notes_on_the_results": {"notes": ["It isn't an altermagnet, since a translation takes one spin's atoms to the other's, which makes the two spins' bands the same at every k-point. Of the orders that were searched, the best altermagnet lies 10 meV per Ag higher. That compares the best order of each sort on the structure and k-points of the search's rougher runs, and so leaves out what each gains by relaxing.", "The remaining notes are on the crystal's structure and ground state.", "The crystal's relaxation began in space group P-31c with 18 atoms in the primitive cell, and didn't keep that symmetry.", "The magnetic order is undecided, since the states that were compared may fill their orbitals differently.", "Against the structure on which the magnetic orders were first compared, the lowest one's relaxation strains the crystal by up to 3.3% and shifts atoms by up to 0.36 Å.", "Without a U, the gap in r²SCAN of a compound with moments on an open d shell can be several times too narrow."]}}